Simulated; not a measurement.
{"formula": "CsLiHg2Cl6", "space_group": "R-3", "property": "relaxed structure and formation energy", "method": {"name": "r²SCAN+rVV10", "program": "dft"}, "notes": ["The values with spin–orbit coupling rest on a further run, with no atom moved. All the others leave it out.", "The hull is built from a list of measured and predicted phases of these elements, in the same method. Most of those were relaxed by a learned potential and then loosely by DFT, which in a few left the potential's cell as it was.", "The formation energy is relative to bcc Cs, bcc Li, solid Hg and Cl₂ molecules.", "Our list of phases has no other structure of this formula, so none was compared.", "The gap of a halide in r²SCAN+rVV10 is typically 25 to 35% too narrow, by our tests."], "values": {"formation_energy_eV_per_atom": -1.384, "energy_above_hull_meV_per_atom": 49, "cohesive_energy_eV_per_atom": 2.56, "band_gap_eV": 3.07, "gap_is_direct": false, "least_direct_gap_eV": 3.08, "density_g_per_cm3": 4.02, "volume_Å3_per_atom": 31.14, "magnetic_order": "none", "formation_energy_with_spin_orbit_eV_per_atom": -1.377, "band_gap_with_spin_orbit_eV": 3.02, "least_direct_gap_with_spin_orbit_eV": 3.03, "dimensions_of_bonding": 3, "is_polar": false, "nearest_neighbours_Å": {"Li–Cl": 2.58, "Hg–Cl": 2.65, "Cs–Cl": 3.46}, "neighbours": {"Cs": "6 Cl at 3.46 Å", "Li": "6 Cl at 2.58 Å [LiCl₆ octahedron]", "Hg": "6 Cl (3 at 2.65 and 3 at 2.72 Å) [HgCl₆ octahedron, angles 85 to 95°]", "Cl": "1 Li at 2.58 Å, 2 Hg at 2.65 and 2.72 Å and 1 Cs at 3.46 Å"}, "shortest_distances_of_other_pairs_Å": {"Li–Hg": 3.81, "Hg–Hg": 3.82}, "lowest_mixture_of_other_formulas": [{"formula": "CsHg5Cl11", "space_group": "C2/m", "share_of_atoms": 0.425, "formation_energy_eV_per_atom": -1.046, "structure_is_from": "the Materials Project"}, {"formula": "CsHgCl3", "space_group": "P3_2", "share_of_atoms": 0.375, "formation_energy_eV_per_atom": -1.502, "structure_is_from": "the Materials Project"}, {"formula": "LiCl", "space_group": "Fm-3m", "share_of_atoms": 0.2, "formation_energy_eV_per_atom": -2.126, "structure_is_from": "the Materials Project"}], "energy_above_that_mixture_meV_per_atom": 49}, "structure": {"cell": {"a": 6.604, "c": 24.729}, "sites": [["Cs", "3a", 0, 0, 0], ["Li", "3b", 0, 0, 0.5], ["Hg", "6c", 0, 0, 0.1703], ["Cl", "18f", 0.004, 0.3233, 0.5595]], "relaxed_in": "r²SCAN+rVV10", "before_relaxation": {"source": "a calculated one from the Alexandria database", "space_group": "P1", "cell": {"a": 6.537, "b": 7.428, "c": 8.716, "alpha": 100.07, "beta": 101.42, "gamma": 114.86}, "sites": [["Cs", "1a", 0, 0, 0], ["Li", "1a", 0.101, 0.5263, 0.5756], ["Hg", "1a", 0.3729, 0.2004, 0.5193], ["Hg", "1a", 0.6223, 0.7731, 0.4732], ["Cl", "1a", 0.1761, 0.2771, 0.71], ["Cl", "1a", 0.1976, 0.4283, 0.3327], ["Cl", "1a", 0.4669, 0.8791, 0.69], ["Cl", "1a", 0.5095, 0.0665, 0.3119], ["Cl", "1a", 0.8095, 0.563, 0.6772], ["Cl", "1a", 0.8859, 0.7796, 0.316]]}}, "notes_on_the_results": {"notes": ["DFT reaches this structure both by itself and after a learned potential has taken the relaxation's first steps. No distortion of lower symmetry was looked for, except any that an order of spins or orbitals brings, so the crystal may be unstable against one.", "The crystal's relaxation began in space group P1 with 10 atoms in the primitive cell, and ended within 0.03 Å of the higher symmetry of space group R-3.", "Through its 6 Cl, Li shares edges with 6 Hg. Through its 6 Cl, Hg shares edges with 3 Li and 3 Hg. That count leaves out Cs.", "No moments survive from a start with parallel spins.", "The band gap is indirect, from the zone-boundary point k = (0, 0, 1.5) to Γ. The least direct gap lies at Γ. Here k is in the reciprocal axes of the conventional cell."], "on_the_method": {"known_error": "On compounds with a large volume per atom in our tests, it missed measured formation enthalpies by 0.06 eV per atom and volumes by 1.7% on average. Its competing phases and elements may have used any of our builds. Put on one zero, their energies agreed within 0.13 meV per atom in nine of ten, but about one magnetic run in fifty ended in another state."}}, "run_times": {"relaxation_and_ground_state": ["The learned potential PET-MAD, first guess at the structure, which DFT may not use (10 atoms): 10 s on 4 vCPUs (AMD EPYC).", "r²SCAN+rVV10 single point, 2 runs (10 atoms, spin-polarised): 11 s (32 k-points) and 14 s (36 k-points) on 16 vCPUs (Intel Xeon).", "r²SCAN+rVV10 single point (10 atoms, 3×3×3 k-mesh): 15 s on 4 vCPUs (Intel Xeon).", "r²SCAN+rVV10 relaxation, 5 runs (10 atoms): from 7 s (3×3×3 k-mesh, 2 steps) to 18 s (140 k-points, 2 steps) on 16 vCPUs (Intel Xeon), summing to 64 s.", "r²SCAN+rVV10 single point with band energies (10 atoms, 32 k-points, bands at 144 k-points): 13 s on 16 vCPUs (Intel Xeon).", "r²SCAN+rVV10 single point with band energies (10 atoms, 32 k-points, bands at 14 k-points): 25 s on 4 vCPUs (Intel Xeon).", "r²SCAN+rVV10+SOC single point with band energies (10 atoms, 3×3×3 k-mesh, bands at 14 k-points): 13 s on 16 vCPUs (Intel Xeon).", "Together these used 34 vCPU-minutes."]}}